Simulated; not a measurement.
{"formula": "Rh2TaAl", "space_group": "I4/mmm", "property": "plasma frequency and Fermi velocity", "method": {"name": "r²SCAN", "program": "The DFT code and BoltzTraP2 26.3.1", "known_error": "In our tests on 28 metals, its plasma frequencies missed the measured ones by 13% in the median and were mostly too high, most of all in the magnets Fe and FeSn, at 1.7 and 2.6 times the measured."}, "notes": ["BoltzTraP2 interpolated the bands from 851 irreducible k-points. The sums over the Fermi surface are at 300 K, without spin–orbit coupling. The plasma frequency is Drude's, unscreened. All electrons are taken to have one mean free path λ, which isn't calculated. Correlations that make electrons heavier are left out."], "values": {"plasma_frequency_eV": 3.54, "rms_fermi_velocity_1e5_m_per_s": 4.75, "resistivity_times_mean_free_path_1e-16_ohm_m2": 21.8, "lowest_plasma_frequency_eV": 2.83, "highest_plasma_frequency_eV": 4.64, "resistivity_times_mean_free_path_along_best_axis_1e-16_ohm_m2": 14.5, "resistivity_times_mean_free_path_along_worst_axis_1e-16_ohm_m2": 29.1}, "structure": {"cell": {"a": 4.051, "c": 7.179}, "sites": [["Rh", "4d", 0, 0.5, 0.25], ["Ta", "2a", 0, 0, 0], ["Al", "2b", 0, 0, 0.5]], "relaxed_in": "r²SCAN", "starting_structure": "a calculated one from the Alexandria database"}, "ground_state": {"method": "r²SCAN", "program": "dft", "energy_above_hull_meV_per_atom": 40, "magnetic_order": "none"}, "notes_on_the_results": {"notes": ["The plasma frequency is 2.83 eV in the ab plane and 4.64 along c, with a root mean square of 3.54. On their own k-mesh, these sums have 0.31 states per eV and atom at the Fermi level.", "The resistivity times λ is 29.1 × 10⁻¹⁶ Ω m² in the ab plane and 14.5 along c, with a harmonic mean of 21.8.", "The remaining notes are on the crystal's structure and ground state.", "The crystal lies 40 meV per atom above another structure of this formula, one from Alexandria in space group P4/mmm."]}, "run_times": {"this_property": ["r²SCAN single point with band energies, 5 runs (4 atoms, 800 k-points): from 11 s (bands at 163 k-points) to 16 s (bands at 320 k-points) on 4 vCPUs (Intel Xeon), summing to 69 s.", "BoltzTraP2, band interpolation and Boltzmann transport, 3 runs (4 atoms, 4 bands): from 15 s (163 irreducible k-points) to 16 s (851 irreducible k-points) on 4 vCPUs (AMD EPYC), summing to 46 s.", "Together these used 7.7 vCPU-minutes."]}}